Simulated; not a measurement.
{"formula": "LaNiAgSn2", "space_group": "P4/nmm", "property": "plasma frequency and Fermi velocity", "method": {"name": "r²SCAN", "program": "The DFT code and BoltzTraP2 26.3.1", "known_error": "In our tests on 28 metals, its plasma frequencies missed the measured ones by 13% in the median and were mostly too high, most of all in the magnets Fe and FeSn, at 1.7 and 2.6 times the measured."}, "notes": ["BoltzTraP2 interpolated the bands from 234 irreducible k-points. The sums over the Fermi surface are at 300 K, without spin–orbit coupling. The plasma frequency is Drude's, unscreened. All electrons are taken to have one mean free path λ, which isn't calculated. Correlations that make electrons heavier are left out."], "structure": {"origin_choice": 2, "cell": {"a": 4.541, "c": 10.727}, "sites": [["La", "2c", 0.25, 0.25, 0.2585], ["Ni", "2c", 0.25, 0.25, 0.6124], ["Ag", "2a", 0.75, 0.25, 0], ["Sn", "2b", 0.75, 0.25, 0.5], ["Sn", "2c", 0.25, 0.25, 0.8451]], "relaxed_in": "r²SCAN", "starting_structure": "a calculated one from the Open Quantum Materials Database"}, "values": {"plasma_frequency_eV": 4.39, "rms_fermi_velocity_1e5_m_per_s": 6.39, "resistivity_times_mean_free_path_1e-16_ohm_m2": 17.3, "lowest_plasma_frequency_eV": 3.43, "highest_plasma_frequency_eV": 4.8, "resistivity_times_mean_free_path_along_best_axis_1e-16_ohm_m2": 14.5, "resistivity_times_mean_free_path_along_worst_axis_1e-16_ohm_m2": 28.5}, "ground_state": {"method": "r²SCAN", "program": "dft", "energy_above_hull_meV_per_atom": 0, "magnetic_order": "none"}, "notes_on_the_results": {"notes": ["The plasma frequency is 4.80 eV in the ab plane and 3.43 along c, with a root mean square of 4.39. On their own k-mesh, these sums have 0.40 states per eV and atom at the Fermi level.", "The resistivity times λ is 14.5 × 10⁻¹⁶ Ω m² in the ab plane and 28.5 along c, with a harmonic mean of 17.3."]}, "run_times": {"this_property": ["r²SCAN single point with band energies (10 atoms, 196 k-points, bands at 42 k-points): 17 s on 4 vCPUs (AMD EPYC).", "r²SCAN single point with band energies, 4 runs (10 atoms, 196 k-points): from 10 s (bands at 105 k-points) to 28 s (bands at 320 k-points) on 16 vCPUs (AMD EPYC), summing to 73 s.", "BoltzTraP2, band interpolation and Boltzmann transport, 3 runs (10 atoms, 5 bands): from 4 s (234 irreducible k-points) to 6 s (105 irreducible k-points) on 4 vCPUs (AMD EPYC), summing to 16 s.", "Together these used 22 vCPU-minutes."]}}